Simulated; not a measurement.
{"material": "amorphous Hf₂Nb₂O₉ on GaN", "family": "amorphous insulators on GaN and silicon carbide", "design": {"channel": "GaN", "host": "Hf", "guest": "Nb", "share": 0.5, "nitrogen": 0}, "what": "one cell of amorphous Hf₂Nb₂O₉", "formula": "Hf16Nb16O72", "method": "Quenched from the melt with the learned potential PET-MAD, which also gave the vibrations, and relaxed with its cell in r²SCAN (our DFT code). The gap with vibrations is from one snapshot, so its difference from the gap at rest is noisy. A gap is at Γ. It passes over one filled level for every 20 anions, and up to as many empty ones that are spread over fewer than ten atoms. The number of empty levels that are passed over is 0 in r²SCAN, 0 in HSE06, and in dielectric-dependent PBE0 0 at rest and 4 in the snapshot. So those four gaps may not all end on the same level. With no empty level passed over in each, and the same filled ones, the gaps would be 3.79, 4.87, 5.71 and 5.00 eV. Our DFT code is version 0.2.0, and VASP is version 6.6.1, in our patched build r10. PET-MAD gives forces in two ways, as the gradient of its energy and by a quicker direct prediction, which needn't agree with it. This cell was quenched with the gradient, and the glasses in the method's own check against measurements with the direct forces. The optical permittivity is from r²SCAN in VASP.", "check_against_measurements": {"summary": "Barriers for holes were compared with 18 photoemission values from three groups, mostly of simple oxides on GaN. A change of insulator within one group's values was 0.63 eV off, against 1.03 eV for predicting no change, but among the metal oxides alone it was hardly better than predicting no change. Barriers for electrons failed the same check (1.6 eV off, no better than no change), and oxynitrides, the interface's own dipole and the other properties are unchecked.", "properties": {"barrier for holes": {"bar": "missed, with an error in a change of 0.63 eV, where 0.5 was allowed and predicting no change gives 1.03", "least_change_taken_as_resolved": "0.65 eV"}}, "failed": {"barrier for electrons": "an error in a change of 1.63 eV, against a bar of 0.50 and 1.60 for predicting no change"}}, "known_limit": "Against 12 measured cases on GaN and SiC, ten of this method's conduction edges were within about 0.8 eV, as often high as low. MgO's was about 3 eV too low, and that of an oxide of Al and Ti 1.5 eV too high. So a change in the barrier for electrons between insulators was no better than predicting none.", "caveats": ["By our own rule, a cell is partly crystallised if its cations' strongest Bragg peak is over half a perfect crystal's. Glassy ones have 0.15 to 0.4 of it, and some lie between.", "The hybrid's gaps of these glasses can miss those of real films by about 2 eV either way. Silica's is 9.9 eV against a measured 8.9 (Afanas'ev and Stesmans, 2000), and MgO's barriers on GaN are 2.3 eV for holes and 0.1 for electrons, against a measured 1.2 and 2.8 (Supardan and colleagues, 2019)."], "quench_ps": 13.8, "partly_crystallised": false, "density_g_cm3": 5.807, "optical_permittivity_zz": 3.881, "gap_ev": {"r2scan": 3.792, "hse06": 4.873, "dielectric_dependent_pbe0": 5.714, "dielectric_dependent_pbe0_with_vibrations": null}, "cations": {"Hf": {"anions_around": 6.312, "median_bond_angstrom": 2.093}, "Nb": {"anions_around": 5.5, "median_bond_angstrom": 1.945}}, "largest_force_left_ev_angstrom": 0.219, "structure_from_learned_potential": {"lattice_angstrom": [[11.8, 0.0, 0.0], [0.0, 11.8, 0.0], [0.0, 0.0, 11.8]], "sites_fractional": [["Hf", 0.1897, 0.2687, 0.4502], ["O", 0.1981, 0.2514, 0.6217], ["O", 0.9991, 0.7859, 0.7801], ["Hf", 0.9246, 0.8814, 0.1512], ["O", 0.0878, 0.5143, 0.7651], ["O", 0.8635, 0.487, 0.3817], ["O", 0.7937, 0.4308, 0.9198], ["O", 0.4368, 0.0584, 0.6791], ["O", 0.4605, 0.2321, 0.2343], ["O", 0.5647, 0.9825, 0.0789], ["O", 0.5655, 0.2187, 0.4508], ["O", 0.6553, 0.3347, 0.3009], ["O", 0.2533, 0.8476, 0.3685], ["O", 0.3424, 0.3267, 0.4203], ["Nb", 0.7084, 0.1929, 0.3459], ["Hf", 0.6373, 0.1438, 0.0437], ["O", 0.923, 0.3172, 0.1732], ["O", 0.4311, 0.9506, 0.8792], ["Hf", 0.5561, 0.0655, 0.5451], ["Nb", 0.4922, 0.3503, 0.3607], ["O", 0.9037, 0.8323, 0.9662], ["Hf", 0.4508, 0.1413, 0.8293], ["Nb", 0.7305, 0.5504, 0.8401], ["O", 0.4192, 0.6828, 0.2832], ["O", 0.7919, 0.5073, 0.1451], ["O", 0.4848, 0.7415, 0.0227], ["O", 0.8564, 0.2406, 0.3816], ["Nb", 0.4315, 0.3151, 0.1065], ["O", 0.9257, 0.693, 0.1471], ["O", 0.8675, 0.6099, 0.7676], ["O", 0.0562, 0.4696, 0.2367], ["O", 0.8472, 0.0827, 0.8174], ["Nb", 0.1877, 0.2406, 0.7786], ["Hf", 0.9484, 0.1254, 0.9539], ["O", 0.6176, 0.3119, 0.077], ["O", 0.7946, 0.794, 0.4972], ["O", 0.2704, 0.3166, 0.1119], ["O", 0.2188, 0.8547, 0.8447], ["Nb", 0.8307, 0.6325, 0.4535], ["Hf", 0.755, 0.6658, 0.1358], ["O", 0.0438, 0.2202, 0.8166], ["Hf", 0.5697, 0.6465, 0.3609], ["Nb", 0.9556, 0.369, 0.3368], ["Nb", 0.5439, 0.8786, 0.969], ["O", 0.4438, 0.4448, 0.2193], ["O", 0.4451, 0.461, 0.0075], ["Hf", 0.4338, 0.6004, 0.1201], ["O", 0.0567, 0.9977, 0.9052], ["O", 0.752, 0.6782, 0.3162], ["Nb", 0.069, 0.8473, 0.9307], ["Nb", 0.1684, 0.5278, 0.8986], ["Hf", 0.8222, 0.7799, 0.824], ["Nb", 0.7224, 0.023, 0.756], ["O", 0.1035, 0.6826, 0.2978], ["O", 0.1044, 0.4633, 0.0359], ["O", 0.4894, 0.6859, 0.5389], ["O", 0.0703, 0.2186, 0.0351], ["O", 0.7051, 0.1288, 0.2047], ["O", 0.1933, 0.6927, 0.6442], ["O", 0.6151, 0.0946, 0.8721], ["O", 0.446, 0.2961, 0.7799], ["O", 0.312, 0.5844, 0.8872], ["O", 0.2745, 0.1126, 0.8231], ["O", 0.3906, 0.7881, 0.7019], ["O", 0.7935, 0.2006, 0.9975], ["O", 0.805, 0.8931, 0.7039], ["O", 0.9094, 0.9077, 0.3155], ["Nb", 0.1092, 0.325, 0.138], ["O", 0.4601, 0.1885, 0.0012], ["O", 0.6841, 0.0331, 0.4154], ["O", 0.6976, 0.599, 0.522], ["O", 0.2464, 0.3734, 0.8564], ["O", 0.1002, 0.6612, 0.9611], ["O", 0.75, 0.8441, 0.1735], ["O", 0.1136, 0.2641, 0.2867], ["O", 0.9673, 0.6344, 0.5357], ["O", 0.5916, 0.6211, 0.1856], ["O", 0.678, 0.6994, 0.7413], ["O", 0.6792, 0.8817, 0.8839], ["O", 0.2598, 0.6272, 0.1606], ["O", 0.7331, 0.6592, 0.957], ["O", 0.2369, 0.9474, 0.6131], ["Hf", 0.783, 0.3601, 0.0767], ["Nb", 0.3442, 0.6492, 0.6046], ["O", 0.0889, 0.8405, 0.0892], ["O", 0.1867, 0.0999, 0.4242], ["O", 0.4176, 0.0159, 0.4471], ["O", 0.5984, 0.8066, 0.4066], ["Hf", 0.6417, 0.7673, 0.5906], ["O", 0.5265, 0.489, 0.4202], ["Hf", 0.0758, 0.6163, 0.14], ["Hf", 0.7472, 0.882, 0.3492], ["Nb", 0.2713, 0.9769, 0.4618], ["Hf", 0.034, 0.652, 0.6854], ["O", 0.3715, 0.5183, 0.6774], ["O", 0.0518, 0.3667, 0.4632], ["O", 0.9191, 0.0321, 0.0873], ["O", 0.5863, 0.4956, 0.8061], ["Hf", 0.4241, 0.4529, 0.8309], ["O", 0.6023, 0.9237, 0.6284], ["O", 0.6796, 0.1288, 0.6479], ["Nb", 0.3234, 0.9176, 0.7513], ["Nb", 0.2562, 0.6927, 0.3243], ["O", 0.282, 0.6089, 0.4551]]}, "structure_after_r2scan": {"lattice_angstrom": [[11.46, -0.114, 0.255], [-0.114, 11.746, 0.395], [0.255, 0.395, 11.692]], "sites_fractional": [["Hf", 0.1867, 0.2338, 0.4735], ["O", 0.2276, 0.2418, 0.6365], ["O", 0.006, 0.8039, 0.7495], ["Hf", 0.9096, 0.8859, 0.1085], ["O", 0.0877, 0.5205, 0.7891], ["O", 0.8781, 0.4903, 0.4051], ["O", 0.7365, 0.5013, 0.9898], ["O", 0.4006, 0.0489, 0.6795], ["O", 0.4679, 0.2194, 0.2452], ["O", 0.5733, 0.984, 0.0801], ["O", 0.5728, 0.2279, 0.45], ["O", 0.6696, 0.3396, 0.2784], ["O", 0.2517, 0.8438, 0.3301], ["O", 0.3348, 0.3138, 0.4235], ["Nb", 0.718, 0.2021, 0.3575], ["Hf", 0.6938, 0.1223, 0.0575], ["O", 0.8871, 0.2908, 0.2345], ["O", 0.4787, 0.9336, 0.8625], ["Hf", 0.5335, 0.0696, 0.5455], ["Nb", 0.4802, 0.3511, 0.3508], ["O", 0.9127, 0.8351, 0.9365], ["Hf", 0.4645, 0.1295, 0.8341], ["Nb", 0.7134, 0.5834, 0.8487], ["O", 0.4082, 0.6684, 0.2575], ["O", 0.8713, 0.5117, 0.1489], ["O", 0.4807, 0.7459, 0.0341], ["O", 0.8401, 0.2397, 0.4451], ["Nb", 0.4475, 0.2876, 0.1008], ["O", 0.922, 0.7153, 0.1346], ["O", 0.8645, 0.6185, 0.7843], ["O", 0.064, 0.4375, 0.2577], ["O", 0.8512, 0.1621, 0.7959], ["Nb", 0.2238, 0.2508, 0.7937], ["Hf", 0.959, 0.1612, 0.9371], ["O", 0.6244, 0.2782, 0.0799], ["O", 0.77, 0.8076, 0.4771], ["O", 0.2703, 0.2992, 0.127], ["O", 0.2409, 0.8668, 0.8197], ["Nb", 0.8288, 0.6444, 0.4454], ["Hf", 0.7576, 0.6439, 0.1156], ["O", 0.0678, 0.2589, 0.8325], ["Hf", 0.5607, 0.6462, 0.3331], ["Nb", 0.9565, 0.3601, 0.374], ["Nb", 0.5947, 0.8579, 0.0008], ["O", 0.43, 0.4322, 0.2147], ["O", 0.468, 0.4363, 0.0037], ["Hf", 0.4158, 0.5836, 0.1], ["O", 0.0441, 0.0238, 0.8583], ["O", 0.7467, 0.6577, 0.2996], ["Nb", 0.0806, 0.8788, 0.8944], ["Nb", 0.1668, 0.5296, 0.9215], ["Hf", 0.824, 0.8165, 0.7944], ["Nb", 0.7345, 0.0664, 0.7672], ["O", 0.08, 0.6644, 0.2956], ["O", 0.0894, 0.4406, 0.0462], ["O", 0.4871, 0.6752, 0.5061], ["O", 0.0599, 0.19, 0.0708], ["O", 0.7167, 0.0938, 0.2367], ["O", 0.193, 0.6857, 0.6531], ["O", 0.6325, 0.1263, 0.8963], ["O", 0.4308, 0.2893, 0.7801], ["O", 0.3286, 0.5798, 0.9273], ["O", 0.2817, 0.1202, 0.8583], ["O", 0.4292, 0.7352, 0.713], ["O", 0.8311, 0.2553, 0.0114], ["O", 0.8141, 0.9544, 0.6867], ["O", 0.8807, 0.9103, 0.2721], ["Nb", 0.1152, 0.2985, 0.1619], ["O", 0.4362, 0.1749, 0.0015], ["O", 0.6854, 0.0432, 0.4484], ["O", 0.7059, 0.6004, 0.536], ["O", 0.2575, 0.3842, 0.8782], ["O", 0.0958, 0.6586, 0.9787], ["O", 0.7219, 0.8246, 0.113], ["O", 0.1051, 0.2323, 0.3144], ["O", 0.959, 0.6572, 0.539], ["O", 0.5919, 0.5943, 0.1642], ["O", 0.6837, 0.7284, 0.7298], ["O", 0.709, 0.9246, 0.8756], ["O", 0.2399, 0.6028, 0.1583], ["O", 0.7032, 0.7104, 0.9444], ["O", 0.3118, 0.8643, 0.5749], ["Hf", 0.7768, 0.3673, 0.1226], ["Nb", 0.3412, 0.6475, 0.6019], ["O", 0.0825, 0.894, 0.0517], ["O", 0.1773, 0.0607, 0.473], ["O", 0.419, 0.0327, 0.4217], ["O", 0.5864, 0.8156, 0.358], ["Hf", 0.619, 0.7613, 0.5753], ["O", 0.5368, 0.484, 0.4049], ["Hf", 0.0415, 0.589, 0.1488], ["Hf", 0.7228, 0.921, 0.3378], ["Nb", 0.2834, 0.949, 0.444], ["Hf", 0.0266, 0.652, 0.6901], ["O", 0.3605, 0.5116, 0.6799], ["O", 0.0534, 0.3374, 0.4973], ["O", 0.8486, 0.0377, 0.0312], ["O", 0.5916, 0.5073, 0.7883], ["Hf", 0.4261, 0.4489, 0.8331], ["O", 0.552, 0.909, 0.6119], ["O", 0.6117, 0.1331, 0.683], ["Nb", 0.3864, 0.8885, 0.7414], ["Nb", 0.2407, 0.6832, 0.3092], ["O", 0.2689, 0.6146, 0.4513]]}, "notes_on_the_results": {"why_null": "Values of dielectric_dependent_pbe0_with_vibrations that aren't known to be sound are left out."}, "run_times": ["r²SCAN and HSE06 on the channel's crystal in our DFT code (4 atoms): 11 s on 16 vCPUs (Intel Xeon).", "melt and quench of the insulator on the channel with PET-MAD, 10 runs (281 atoms): 867 to 1,239 s each on 16 vCPUs (AMD EPYC, Intel Xeon).", "r²SCAN relaxation of the stack in our DFT code, 10 runs (371 atoms): 460 to 1,117 s each on 16 vCPUs (AMD EPYC, Intel Xeon).", "melt, quench and vibrations of the glass with PET-MAD, on its energy's gradient, 6 runs (104 atoms): 3,554 to 3,708 s each on 4 vCPUs (AMD EPYC).", "r²SCAN relaxation of the glass in our DFT code, 6 runs (104 atoms): 164 to 990 s each on 16 vCPUs (AMD EPYC, Intel Xeon).", "levels of the glass in our DFT code, once with HSE06 and twice with dielectric-dependent PBE0, 6 runs (104 atoms): 339 to 436 s each on 16 vCPUs (AMD EPYC)."]}